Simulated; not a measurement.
{"material": "amorphous SiO₂/largely crystalline HfO₂ with an oxide layer of 75% Ta and 25% V", "family": "dipole layers between amorphous silica and largely crystalline hafnia", "design": {"dopant": "Ta", "codopant": "V", "share": 25}, "added_cations_1e14_per_cm2": {"Ta": 5.44, "V": 1.81}, "method": "Learned potentials made this structure. NEP89 quenched the two films, and PET-MAD relaxed them, and then, with every mass set to 25 u, melted the middle of the stack at 5000 K, held it at 3200 K for 4.5 ps, cooled it to 1400 K in 9 ps and then to 100 K, and relaxed it. r²SCAN at 500 eV (PAW, Γ point, dipole correction) then relaxed it for up to 12 steps, towards 0.12 eV/Å. Atoms tagged 0 stayed where the potentials put them, and those tagged 2 moved as one body. The undoped stacks' and crystalline oxides' values were calculated beforehand in the DFT code, with the same PAW files. A threshold shift is the vacuum step of a blank, which is the same stack with a layer of HfO₂, less this stack's.", "check_against_measurements": "This method missed its check: for six elements, differences between mean shifts were 0.32 V off, where 0.25 was allowed and predicting no change gives 0.44. That supports a large change's direction, and not its size. The other quantities are unchecked. No measured shift was compared for V.", "limits": "There is no silicon channel, gate metal or fixed charge, and the layer was put at the interface by hand. The potentials have no explicit long-range electrostatics. PET-MAD's energies favour large dipoles more than r²SCAN's do, so it probably exaggerates differences between layers. The slab's free faces can set its gap. The melt's height is fixed by an assumed volume for each oxide, which the added thickness mostly repeats.", "note": "This is one small glass. Its step scatters from glass to glass by 0.6 to 1.2 V, depending on the layer, so only the mean of many is a prediction. A state's shares are as the DFT code divides it among the atoms, and another division would give other shares.", "zero_of_the_shifts": "The blank only adds HfO₂ to HfO₂, which should shift nothing, yet its vacuum step lies 0.26 ± 0.05 V from that of the stack with no layer, for an unknown cause. So the zero of these shifts is unsure by about that much, and those from the blank were mostly more negative than the measured ones. This layer's mean shift is negative from the blank and positive from the stack with no layer, so the calculation doesn't show which way it moves a threshold.", "threshold_shift_of_all_cells_V": {"mean": -0.199, "standard_error": 0.051, "cells": 126, "mean_from_the_stack_with_no_layer": 0.058}, "r2SCAN": {"vacuum_step_hafnia_less_silica_eV": -1.44, "slab_gap_eV": 2.512, "highest_filled_state_shares": {"Si": 0.0, "O": 0.95, "Hf": 0.05, "Ta": 0.0, "V": 0.0}, "lowest_empty_state_shares": {"Si": 0.0, "O": 0.26, "Hf": 0.02, "Ta": 0.01, "V": 0.7}, "threshold_shift_V": 0.048, "largest_force_left_eV_per_angstrom": 0.079, "dopants": {"Ta": {"effective_coordination_number": 4.96, "oxygen_bond_angstrom": 1.933, "share_of_its_oxygens_on_Si": 0.18, "share_of_its_oxygens_on_Hf": 0.71}, "V": {"effective_coordination_number": 3.56, "oxygen_bond_angstrom": 1.713, "share_of_its_oxygens_on_Si": 0.33, "share_of_its_oxygens_on_Hf": 0.33}}, "Si_O_Si_bridges": 43, "oxygens_on_one_Si": 10, "O_O_bonds": 0}, "structure_from_the_learned_potentials": {"cell_angstrom": [10.5, 10.5, 30.0], "elements": "Si O O O O O O O O O Si Si O Si O O O O O Si O O Si Si Si O O Si O O O O O Si Si Si Si O O O Si O Si O O Si O Si O O O O O O O Si Si O O Si O Si Si O O Si O O O O O Si Hf Hf O Hf Hf O O O Hf O Hf O O O O O O O O O O O Hf Hf O O O O O O O O O O O Hf O O O Hf O Hf Hf O Hf O O Hf O Hf Hf O O Hf O O Hf O O Hf Hf O Hf O O O Hf O Hf O O Hf O O O O O Ta Ta O O O O O Ta O Ta Ta O O O O O O O O V O V Ta", "tags": "0100100000001111101000011001101000111101010101101010101100100110000111101112121222122222222111221122211212211212121112121222111221112121111212211111111111111111111111111111", "positions_angstrom": [[1.001, 0.464, 6.389], [10.482, 0.755, 10.6], [0.733, 9.462, 5.763], [10.414, 1.648, 6.048], [0.555, 9.012, 10.154], [9.079, 9.995, 8.726], [3.467, 5.588, 7.602], [7.79, 6.24, 5.401], [2.524, 7.428, 5.776], [0.857, 7.606, 7.714], [3.625, 1.691, 6.853], [9.263, 5.832, 5.984], [5.966, 1.987, 12.444], [3.364, 0.44, 11.789], [5.02, 2.138, 9.882], [4.862, 4.042, 11.392], [5.884, 8.026, 12.417], [1.061, 4.887, 7.951], [9.992, 9.449, 12.711], [0.24, 6.236, 8.344], [2.949, 3.075, 7.34], [9.174, 3.035, 8.081], [0.988, 7.881, 6.112], [6.263, 8.312, 13.977], [3.272, 3.615, 11.243], [4.939, 6.402, 5.453], [7.831, 2.153, 6.023], [9.194, 9.386, 14.132], [10.412, 6.332, 9.928], [4.55, 7.909, 7.533], [3.024, 2.036, 11.571], [6.599, 3.22, 8.081], [0.977, 0.293, 7.995], [2.572, 4.368, 8.214], [5.893, 2.792, 11.062], [0.062, 10.296, 9.242], [9.182, 5.698, 10.809], [7.449, 9.098, 10.59], [10.41, 6.859, 5.391], [4.098, 0.167, 13.175], [3.802, 6.824, 6.568], [7.403, 2.708, 10.461], [9.294, 2.764, 6.457], [8.363, 4.784, 9.758], [5.089, 1.95, 6.185], [6.778, 7.705, 11.103], [2.764, 4.078, 9.777], [7.906, 3.385, 9.058], [0.239, 4.171, 20.852], [3.947, 0.714, 8.086], [1.959, 10.182, 12.028], [9.305, 6.053, 7.608], [3.574, 4.054, 20.838], [6.349, 5.993, 7.563], [9.954, 4.982, 12.094], [6.158, 2.467, 13.973], [7.565, 9.588, 9.057], [6.233, 4.165, 5.626], [1.217, 6.65, 13.255], [6.339, 5.727, 5.956], [6.504, 0.295, 8.831], [4.964, 0.644, 9.319], [0.472, 9.94, 11.52], [2.498, 0.951, 5.941], [7.126, 8.416, 8.038], [6.422, 2.822, 6.494], [9.533, 4.225, 5.732], [8.053, 6.72, 11.403], [5.81, 7.17, 9.89], [9.017, 9.254, 18.768], [4.242, 10.321, 10.533], [5.906, 7.376, 8.268], [0.243, 0.134, 19.307], [7.205, 0.341, 19.141], [8.764, 4.323, 19.113], [8.905, 6.992, 24.18], [5.493, 8.031, 20.496], [1.902, 8.246, 22.596], [8.22, 5.965, 16.424], [1.905, 0.271, 22.79], [3.654, 9.658, 23.079], [5.404, 8.246, 22.598], [3.778, 0.439, 15.084], [0.157, 5.842, 24.603], [3.654, 3.035, 24.55], [8.904, 5.519, 22.794], [0.154, 8.282, 24.552], [5.403, 2.995, 22.594], [7.15, 3.034, 24.55], [7.154, 8.284, 24.555], [3.656, 0.595, 24.604], [7.557, 3.474, 16.443], [2.2, 1.837, 15.879], [0.649, 3.875, 18.178], [3.655, 4.407, 23.079], [0.154, 9.656, 23.082], [5.145, 9.073, 14.999], [1.952, 1.384, 18.912], [0.155, 3.033, 24.548], [7.153, 0.594, 24.609], [1.905, 2.996, 22.594], [5.437, 9.339, 18.875], [1.986, 5.967, 19.185], [3.655, 5.844, 24.606], [1.945, 9.256, 19.19], [8.904, 8.246, 22.598], [5.406, 0.27, 22.79], [9.018, 2.769, 20.47], [7.001, 8.374, 16.897], [5.403, 5.521, 22.791], [0.135, 6.628, 17.493], [7.154, 9.657, 23.084], [0.992, 4.472, 14.876], [1.906, 6.991, 24.178], [5.305, 2.779, 20.485], [5.899, 6.751, 18.829], [4.023, 5.645, 18.417], [8.903, 0.27, 22.795], [3.883, 7.369, 17.314], [5.405, 1.742, 24.178], [7.178, 6.793, 20.967], [8.904, 1.742, 24.179], [5.404, 6.992, 24.18], [7.153, 5.845, 24.604], [1.798, 10.148, 14.887], [3.615, 0.171, 19.284], [7.367, 0.652, 17.099], [0.155, 0.594, 24.604], [1.906, 1.743, 24.177], [0.132, 6.906, 20.518], [10.488, 9.45, 20.957], [2.066, 7.732, 20.452], [7.153, 4.407, 23.079], [8.652, 6.7, 18.979], [0.155, 4.407, 23.078], [7.209, 1.732, 20.623], [0.227, 1.617, 20.781], [6.374, 4.064, 14.075], [8.912, 8.119, 20.495], [1.907, 5.521, 22.787], [8.938, 7.705, 17.006], [3.65, 8.285, 24.549], [8.904, 2.996, 22.595], [1.917, 2.812, 20.482], [4.991, 1.977, 14.972], [0.473, 10.28, 17.188], [7.594, 9.254, 13.91], [5.354, 1.339, 19.013], [5.57, 4.298, 19.096], [8.333, 1.868, 16.104], [7.164, 5.44, 19.56], [7.566, 1.758, 14.404], [6.437, 6.841, 14.609], [9.053, 1.361, 18.945], [2.324, 4.411, 12.313], [10.272, 2.267, 16.233], [1.467, 3.546, 16.465], [3.891, 6.84, 20.325], [5.164, 8.649, 17.016], [0.046, 5.57, 18.999], [9.59, 0.319, 14.904], [5.304, 5.277, 16.693], [3.799, 9.354, 20.931], [7.136, 4.174, 21.024], [3.599, 1.56, 20.792], [9.613, 8.289, 15.222], [7.208, 9.438, 20.822], [2.978, 4.304, 17.174], [0.933, 5.12, 13.138], [4.024, 10.249, 17.026], [0.705, 0.559, 15.772], [6.71, 5.208, 15.603]]}, "structure_after_r2SCAN": {"cell_angstrom": [10.5, 10.5, 30.0], "elements": "Si O O O O O O O O O Si Si O Si O O O O O Si O O Si Si Si O O Si O O O O O Si Si Si Si O O O Si O Si O O Si O Si O O O O O O O Si Si O O Si O Si Si O O Si O O O O O Si Hf Hf O Hf Hf O O O Hf O Hf O O O O O O O O O O O Hf Hf O O O O O O O O O O O Hf O O O Hf O Hf Hf O Hf O O Hf O Hf Hf O O Hf O O Hf O O Hf Hf O Hf O O O Hf O Hf O O Hf O O O O O Ta Ta O O O O O Ta O Ta Ta O O O O O O O O V O V Ta", "tags": "0100100000001111101000011001101000111101010101101010101100100110000111101112121222122222222111221122211212211212121112121222111221112121111212211111111111111111111111111111", "positions_angstrom": [[1.001, 0.464, 6.389], [10.567, 0.681, 10.613], [0.733, 9.462, 5.763], [10.414, 1.648, 6.048], [0.67, 8.973, 10.057], [9.079, 9.995, 8.726], [3.467, 5.588, 7.602], [7.79, 6.24, 5.401], [2.524, 7.428, 5.776], [0.857, 7.606, 7.714], [3.625, 1.691, 6.853], [9.263, 5.832, 5.984], [6.09, 1.873, 12.391], [3.498, 0.395, 11.793], [5.045, 2.132, 9.872], [4.943, 3.989, 11.412], [6.017, 7.971, 12.425], [1.061, 4.887, 7.951], [10.222, 9.242, 12.612], [0.24, 6.236, 8.344], [2.949, 3.075, 7.34], [9.174, 3.035, 8.081], [0.988, 7.881, 6.112], [6.573, 8.185, 13.928], [3.359, 3.56, 11.214], [4.939, 6.402, 5.453], [7.831, 2.153, 6.023], [9.525, 9.209, 14.066], [10.445, 6.318, 9.932], [4.55, 7.909, 7.533], [3.116, 1.987, 11.586], [6.599, 3.22, 8.081], [0.977, 0.293, 7.995], [2.572, 4.368, 8.214], [5.956, 2.736, 11.054], [0.076, 10.267, 9.228], [9.245, 5.661, 10.828], [7.486, 9.078, 10.579], [10.41, 6.859, 5.391], [4.286, 0.123, 13.144], [3.802, 6.824, 6.568], [7.452, 2.652, 10.434], [9.294, 2.764, 6.457], [8.393, 4.758, 9.79], [5.089, 1.95, 6.185], [6.851, 7.668, 11.076], [2.826, 4.041, 9.762], [7.906, 3.385, 9.058], [0.786, 3.976, 20.73], [3.947, 0.714, 8.086], [2.11, 10.108, 11.99], [9.305, 6.053, 7.608], [4.117, 3.862, 20.666], [6.349, 5.993, 7.563], [10.033, 4.96, 12.111], [6.498, 2.312, 13.887], [7.565, 9.588, 9.057], [6.233, 4.165, 5.626], [1.371, 6.6, 13.255], [6.339, 5.727, 5.956], [6.504, 0.295, 8.831], [4.979, 0.642, 9.301], [0.645, 9.852, 11.448], [2.498, 0.951, 5.941], [7.126, 8.416, 8.038], [6.422, 2.822, 6.494], [9.533, 4.225, 5.732], [8.124, 6.7, 11.398], [5.847, 7.148, 9.889], [9.572, 9.015, 18.622], [4.331, 10.283, 10.513], [5.906, 7.376, 8.268], [0.803, -0.065, 19.191], [7.751, 0.144, 19.015], [9.315, 4.106, 18.961], [9.48, 6.778, 24.035], [6.043, 7.811, 20.36], [2.476, 8.033, 22.451], [8.637, 5.802, 16.276], [2.479, 0.058, 22.646], [4.229, 9.445, 22.935], [5.978, 8.033, 22.453], [4.172, 0.309, 15.078], [0.732, 5.629, 24.459], [4.228, 2.822, 24.406], [9.479, 5.306, 22.649], [0.729, 8.068, 24.408], [5.977, 2.782, 22.45], [7.725, 2.821, 24.405], [7.728, 8.071, 24.41], [4.23, 0.382, 24.459], [8.008, 3.311, 16.216], [2.61, 1.717, 15.788], [1.232, 3.585, 18.161], [4.229, 4.193, 22.934], [0.729, 9.443, 22.937], [5.519, 8.987, 14.949], [2.503, 1.155, 18.792], [0.729, 2.82, 24.404], [7.728, 0.381, 24.464], [2.479, 2.783, 22.45], [5.983, 9.149, 18.77], [2.52, 5.787, 19.041], [4.23, 5.631, 24.462], [2.493, 9.035, 19.048], [9.478, 8.033, 22.453], [5.981, 0.057, 22.645], [9.58, 2.56, 20.333], [7.521, 8.233, 16.768], [5.978, 5.307, 22.646], [0.614, 6.251, 17.282], [7.728, 9.444, 22.939], [1.223, 4.347, 14.79], [2.48, 6.778, 24.033], [5.858, 2.572, 20.342], [6.452, 6.559, 18.687], [4.538, 5.443, 18.292], [9.478, 0.057, 22.65], [4.404, 7.182, 17.228], [5.979, 1.528, 24.033], [7.729, 6.58, 20.833], [9.479, 1.529, 24.034], [5.978, 6.778, 24.035], [7.727, 5.632, 24.459], [2.204, 10.014, 14.813], [4.164, -0.033, 19.166], [7.866, 0.51, 16.976], [0.729, 0.381, 24.46], [2.48, 1.53, 24.033], [0.682, 6.702, 20.375], [11.049, 9.231, 20.819], [2.621, 7.533, 20.32], [7.727, 4.194, 22.934], [9.205, 6.484, 18.856], [0.73, 4.194, 22.934], [7.758, 1.531, 20.49], [0.795, 1.419, 20.657], [6.751, 3.911, 13.922], [9.468, 7.912, 20.361], [2.482, 5.308, 22.643], [9.438, 7.484, 16.901], [4.225, 8.072, 24.405], [9.478, 2.782, 22.451], [2.466, 2.617, 20.324], [5.409, 1.826, 14.974], [0.924, 10.135, 17.075], [7.928, 9.076, 13.858], [5.905, 1.141, 18.888], [6.109, 4.102, 18.972], [8.751, 1.686, 15.881], [7.713, 5.232, 19.42], [7.921, 1.571, 14.197], [6.749, 6.709, 14.542], [9.602, 1.125, 18.858], [2.408, 4.379, 12.258], [10.679, 2.113, 16.09], [1.876, 3.433, 16.343], [4.441, 6.626, 20.196], [5.678, 8.47, 16.926], [0.591, 5.351, 18.888], [9.966, 0.152, 14.796], [5.776, 5.048, 16.597], [4.35, 9.13, 20.796], [7.707, 3.967, 20.876], [4.152, 1.368, 20.661], [10.024, 8.117, 15.12], [7.772, 9.227, 20.679], [3.398, 4.239, 16.938], [1.056, 5.077, 13.115], [4.497, 10.068, 16.995], [1.105, 0.429, 15.664], [7.131, 5.041, 15.454]]}, "run_times": ["melt and quench of 2 cells with the learned potential PET-MAD, 64 runs (172 atoms): 2,149 to 5,078 s each on 4 vCPUs (AMD EPYC, Intel Xeon).", "r²SCAN relaxation, 128 runs (172 atoms): 144 to 738 s each on 16 vCPUs (AMD EPYC, Intel Xeon).", "HSE06 single point, 4 runs (172 atoms): 580 to 1,245 s each on 16 vCPUs (AMD EPYC, Intel Xeon)."]}